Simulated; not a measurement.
{"formula": "MgHg3Br8", "space_group": "R-3m", "property": "orbital make-up of the electronic states", "method": {"name": "r²SCAN+rVV10, with Löwdin's projections of the states", "program": "our DFT code", "known_error": "In our tests on 61 crystals, our DFT code and VASP agreed within 0.05 eV on a centre and 1 point on a share nine times in ten, but another choice of orbitals often changes a share by 10 to 60% of itself, and typically moves a centre by 0.1 eV, or by 0.3 for an early metal's d and 0.7 for a metal's p."}, "notes": ["Our DFT code projects the states on free atoms' orbitals, made orthogonal by Löwdin's method, and our own script averages over energy, so counts and shares are approximate.", "A shell's centre is the mean energy of the middle 80% of its filled states, over all its element's atoms, and its marks are the means around their 10% and 90% points. Its count includes its share of the bonds, so a formally empty shell has one too.", "Energies are from the valence-band top, and states are counted down to −17 eV. A shell may have gaps between its marks, so its centre is a mean and needn't be a level. Weight in a distant band can pull a mark far out, and the centre too.", "The shares of the highest filled and the lowest empty state are means over any states that are degenerate with them. Those within 0.3 eV can differ, since a flatter band nearby can outweigh that state.", "These states are calculated without spin–orbit coupling, which would split Br 4p and Hg 5d.", "The remaining notes are on the crystal's structure and ground state.", "The gap of a halide in r²SCAN+rVV10 is typically 25 to 35% too narrow, by our tests."], "caution": "Some of these results are doubtful; see the notes after them.", "structure": {"cell": {"a": 7.981, "c": 18.837}, "sites": [["Mg", "3a", 0, 0, 0], ["Hg", "9e", 0.5, 0, 0], ["Br", "6c", 0, 0, 0.249], ["Br", "18h", 0.1594, 0.8406, 0.0829]], "relaxed_in": "r²SCAN+rVV10", "starting_structure": "a calculated one from the Alexandria database"}, "values": {"filled_shells": {"Hg 5d": {"electrons_per_atom": 10.0, "centre_eV": -5.6, "lower_mark_eV": -5.9, "upper_mark_eV": -4.3}, "Br 4p": {"electrons_per_atom": 5.6, "centre_eV": -1.71, "lower_mark_eV": -4.1, "upper_mark_eV": -0.3}}, "shares_within_0.3_eV_of_the_valence_band_top_percent": {"Br 4p": 91, "Hg 5d": 9, "the rest": 1}, "shares_within_0.3_eV_of_the_conduction_band_bottom_percent": {"Br 4p": 35, "the rest": 65}, "shares_of_the_highest_filled_state_percent": {"Br 4p": 90, "Hg 5d": 9}, "shares_of_the_lowest_empty_state_percent": {"Br 4p": 31, "the rest": 69}}, "ground_state": {"method": "r²SCAN+rVV10", "program": "our DFT code", "energy_above_hull_meV_per_atom": 24, "magnetic_order": "none"}, "notes_on_the_results": {"notes": ["The rest of the states lies in shells that aren't named, such as most elements' outer s, or in no orbital, as between the atoms. At the conduction-band bottom it is so large that the named shells are a poor description. Most metals' empty p shells aren't projected on, so their neighbours' counts and shares take in part of that weight.", "The remaining notes are on the crystal's structure and ground state.", "The crystal's relaxation began in space group C2/m with 12 atoms in the primitive cell, and ended within 0.03 Å of the higher symmetry of space group R-3m."]}, "run_times": {"this_property": ["Our DFT code, r²SCAN+rVV10 single point with density of states (12 atoms, 4×4×4 k-mesh, 9×9×9 k-mesh for the density of states): 56 s on 16 vCPUs (Intel Xeon)."]}}